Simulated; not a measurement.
{"formula": "Cd2ZnSe3", "space_group": "Imm2", "property": "point defect", "of": {"defect": "Se vacancy", "site": ["Se", "2b", 0, 0.5, 0.7237]}, "method": {"name": "DD-RSH-CAM supercell at one k-point, with the atoms held where r²SCAN+rVV10 left them after a search in PBEsol, and corrected for its size", "program": "VASP 6.6.1, with our DFT code for the band gap and the permittivities, and pydefect 0.10.1 for the correction", "known_error": "Seven anion vacancies' levels were 0.2 eV from measured ones on average."}, "notes": ["Charges from +2 to −2 were calculated, in a supercell of 48 atoms whose images lie 10.3 Å apart. There, at one mean-value k-point, away from Γ, VASP relaxed 14 defect structures with PBEsol, and then, with r²SCAN+rVV10, the best at each charge that the defect held. A relaxation stops, often at its first step in the second functional, once it is predicted to gain under 4 meV more in the first or 8 meV in the second, and that gain is counted. One that runs out of steps may have up to 50 meV left. The size correction (after Kumagai and Oba) uses a static permittivity of 9.7 to 9.9 by axis. Of two sites it is on the one that is lowest at a charge of +2, by 0.09 eV in PBEsol. Its other charges were started only there, and on another site its levels may differ.", "The remaining notes are on the crystal's structure and ground state.", "The gap in r²SCAN+rVV10 is typically 20 to 30% too narrow, by our tests."], "values": {"host_band_gap_eV": 2.23, "stable_charges": [2, 0], "transition_levels": [{"charges": "+2/0", "above_valence_band_eV": 1.55, "below_conduction_band_eV": 0.68}]}, "structure": {"cell": {"a": 4.179, "b": 12.61, "c": 5.976}, "sites": [["Cd", "4d", 0, 0.3367, 0], ["Zn", "2a", 0, 0, 0.0014], ["Se", "2b", 0, 0.5, 0.7237], ["Se", "4d", 0, 0.1586, 0.7676]], "relaxed_in": "r²SCAN+rVV10", "starting_structure": "a calculated one from the Alexandria database"}, "ground_state": {"method": "r²SCAN+rVV10", "program": "our DFT code", "energy_above_hull_meV_per_atom": 8, "magnetic_order": "none"}, "notes_on_the_results": {"notes": ["VASP then ran DD-RSH-CAM on six of the defect's structures and on the perfect cell, with the atoms held. Those are the states that were stable in r²SCAN or might become so, and the hybrid hasn't tested any other charge. The valence-band top is the perfect cell's highest level, moved by r²SCAN's step from its k-point to the true top, and the gap of 2.2 eV is DD-RSH-CAM's by our DFT code. DD-RSH-CAM's share of exact exchange falls from 100% at short range to 15% at long range, which is the inverse of the crystal's electronic permittivity, and is half way between at 0.4 Å.", "As the Fermi level rises through the gap, the defect's charge goes from +2 to 0. (+2/0) lies 1.55 eV above the valence-band top and 0.68 eV below the conduction-band bottom. It takes more than one electron at once (negative U), and there the charge +1 lies 0.40 eV higher. No negative state was found to be stable in the gap (though the crossing (0/−1) lies only 0.40 eV inside the conduction band).", "Counting from the valence-band top, the study from r²SCAN+rVV10's energies, in HSE06's gap of 1.7 eV, has (+2/0) at 1.04 eV. That puts (+2/0) 0.67 eV below HSE06's conduction-band bottom.", "At a charge of +2, its 2 nearest Zn (at first 2.48 Å away) move about 0.7 Å outwards, and its 2 nearest Cd (at first 2.64 Å away) move about 0.6 Å outwards. At a charge of 0, its 2 nearest Zn (at first 2.48 Å away) move about 0.5 Å outwards, and its 2 nearest Cd (at first 2.64 Å away) move about 0.75 Å inwards."]}, "run_times": {"this_property": ["Our DFT code, r²SCAN DFPT permittivity and Born charges with their ground state (6 atoms, 144 k-points, 576-point k-mesh for the density and further k-points of its own for the field's response): 4.2 min on 4 vCPUs (Intel Xeon 6975P-C).", "Our DFT code, RPA@r²SCAN dielectric matrix at one q-point with its ground state (6 atoms, 9 k-points, 657 empty bands, 150 eV screening cutoff): 24 s on 16 vCPUs (AMD EPYC).", "Our DFT code, DD-RSH-CAM single point (6 atoms, 135 k-points): 81 s on 16 vCPUs (AMD EPYC).", "Our DFT code, r²SCAN single point, 2 runs (6 atoms): 7 s (64 k-points) and 7 s (243 k-points) on 4 vCPUs.", "Our DFT code, r²SCAN single point with band energies (6 atoms, 64 k-points, bands at 78 k-points): 6 s on 16 vCPUs (AMD EPYC).", "Our DFT code, r²SCAN single point with band energies, 2 runs (6 atoms, bands at 4 k-points): 8 s (64 k-points) and 11 s (135 k-points) on 4 vCPUs.", "Our DFT code, HSE06 single point (6 atoms, 135 k-points): 52 s on 16 vCPUs (AMD EPYC).", "Our DFT code, r²SCAN DFPT Γ-point phonons, permittivity and Born charges with their ground state (6 atoms, 144 k-points, 576-point k-mesh for the density and further k-points of its own for the field's response): 87 s on 16 vCPUs (AMD EPYC).", "pydefect, finite-size charge corrections, 23 runs: 2 to 4 s each on 4 vCPUs, summing to 64 s.", "Its runs, timed or not, include those on the perfect crystal, and the semilocal search for the defect's structures."]}}